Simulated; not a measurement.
{"formula": "La3Pt2Zn2Ge4", "space_group": "Immm", "property": "vacancy", "of": {"defect": "Pt vacancy", "charge": 0}, "method": {"name": "r²SCAN supercell, relaxed in a fixed cell", "program": "dft", "known_error": "In 25 pure metals the vacancy's energy was 0.3 eV from the measured one on average and up to 1.1 eV off; no alloy or metallic compound was checked, and of magnetic compounds only two oxides, whose O vacancies were 0.3 and 0.9 eV too high."}, "notes": ["It is in a supercell of 55 atoms that repeats every 9.5 Å.", "In the compound the chemical potential of Pt is at most its element's, and wherever it is lower, the vacancy costs less by as much.", "The values leave out spin–orbit coupling."], "structure": {"cell": {"a": 4.222, "b": 4.342, "c": 25.732}, "sites": [["La", "2a", 0, 0, 0], ["La", "4j", 0.5, 0, 0.3555], ["Pt", "4j", 0.5, 0, 0.0953], ["Zn", "4i", 0, 0, 0.2499], ["Ge", "4i", 0, 0, 0.451], ["Ge", "4j", 0.5, 0, 0.1922]], "relaxed_in": "r²SCAN", "starting_structure": "a guess, made by putting other elements into another crystal's structure, and relaxing or resizing it with learned potentials"}, "values": {"formation_energy_with_its_atom_put_in_its_element_eV": 2.26, "the_same_with_no_atom_moved_eV": 2.33, "element_as": "fcc Pt (space group Fm-3m)", "change_of_net_moment_muB": 0.0}, "ground_state": {"method": "r²SCAN", "program": "dft", "energy_above_hull_meV_per_atom": 0, "magnetic_order": "none"}, "notes_on_the_results": {"notes": ["Relaxing moves the nearest atoms: 3 Ge by 0.06 Å inwards.", "A learned potential (PET-OMat) gave DFT its first guess, and found no other low minimum by pushing the atoms around this vacancy."]}, "run_times": {"this_property": ["The learned potential PET-OMat, relaxations of a supercell with a vacancy (54 atoms, 1 defect position): 34 s on 16 vCPUs (AMD EPYC).", "r²SCAN relaxation in a fixed cell, 2 runs (18 k-points): 41 s (55 atoms, 4 steps) and 60 s (54 atoms, 6 steps) on 16 vCPUs (AMD EPYC).", "r²SCAN single point, 5 runs: from 33 s (54 atoms, 18 k-points) to 3.8 min (54 atoms, 144 k-points) on 16 vCPUs, summing to 8.5 min.", "r²SCAN single point (11 atoms, 90 k-points): 44 s on 4 vCPUs (Intel Xeon).", "Together these used 2.9 vCPU-hours.", "Its runs, timed or not, include those on the perfect crystal, but not any shared ones behind its element's energy."]}}